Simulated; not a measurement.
{"formula": "CoPt7", "space_group": "Fm-3m", "property": "surface energy and work function", "of": {"face": "(1 0 0)", "terminations": ["4 Pt, with CoPt3 at 1.95 Å beneath it as cut", "CoPt3, with 4 Pt at 1.96 Å beneath it as cut"]}, "method": {"name": "r²SCAN on a slab", "program": "dft", "known_error": "In our r²SCAN tests on four faces of Fe and Ni, work functions were 0.25 to 1.0 eV too low, and Fe's mean surface energy matched measurement; other magnets' are untested."}, "notes": ["The slab was started in the crystal's magnetic order, and no other was tried at the face.", "The surface stress is rough: in our test on one face of a metal, it went from 0.8 to 1.9 N/m with the mesh and the thickness.", "The moments are sizes, for each element's outermost atoms, however deep those lie. Each is within a sphere whose radius is about 0.4 of its atom's shortest bond, so a change in that bond at the face changes the value by that alone.", "The cut breaks 39.2 Pt–Pt (2.77 Å) and 13.1 Co–Pt (2.77 Å) bonds per nm², for the two new faces together.", "The slab's two sides differ, so its energy and stress are their means, and any pair of numbers is in the order of the terminations.", "The slab is bare and stoichiometric. A learned potential (PET-OMat) chose its cut and starting positions, from which r²SCAN relaxed it, with its middle held. A reconstruction may have been missed, and no other thickness was tried.", "The values leave out spin–orbit coupling.", "The remaining notes are on the crystal's structure and ground state.", "r²SCAN puts the magnetic metals Cr, Fe and Co too low in energy beside many of their compounds, so one that has been made can seem unstable, most of all where that element is among its competing phases.", "r²SCAN can give a metal moments that are too large, or that the real one lacks, and can choose the wrong order."], "values": {"mean_surface_energy_J_per_m2": 2.14, "work_function_eV": [5.57, 5.44], "mean_tensile_surface_stress_averaged_over_directions_N_per_m": 3.0, "outer_atoms_move_out_from_slab_middle_A": [{"Pt": -0.07}, {"Co": -0.09, "Pt": -0.04}], "moment_within_spheres_of_topmost_atoms_μB": [{"Pt": 0.2, "Co": 2.4}, {"Pt": 0.29, "Co": 2.31}], "their_moment_within_spheres_in_the_crystal_μB": [{"Pt": 0.36, "Co": 2.37}, {"Pt": 0.35, "Co": 2.37}]}, "structure": {"cell": {"a": 7.821}, "sites": [["Co", "4a", 0, 0, 0], ["Pt", "4b", 0.5, 0.5, 0.5], ["Pt", "24d", 0, 0.25, 0.25]], "relaxed_in": "r²SCAN", "starting_structure": "a calculated one from the Alexandria database", "slab": {"atoms": 24, "thickness_A": 11.7, "surface_cell": {"a": 5.53, "b": 5.53, "gamma": 90.0}}}, "ground_state": {"method": "r²SCAN", "program": "dft", "energy_above_hull_meV_per_atom": 3, "magnetic_order": "ferromagnetic"}, "run_times": {"this_property": ["The learned potential PET-OMat, first guess at the structure, which DFT may not use (8 atoms): 10 s on 4 vCPUs (AMD EPYC).", "The learned potential PET-OMat, screening and relaxations of candidate slabs, 3 runs (at most 96 atoms): from 29 s (1 face) to 2.4 min (7 faces) on 16 vCPUs (AMD EPYC), summing to 3.6 min.", "r²SCAN relaxation in a fixed cell, 4 runs (spin-polarised, cell with vacuum): from 52 s (24 atoms, 49 k-points, 4 steps) to 2.2 min (32 atoms, 35 k-points, 5 steps) on 16 vCPUs (AMD EPYC), summing to 5.6 min.", "r²SCAN single point, 4 runs (spin-polarised, cell with vacuum): from 39 s (24 atoms, 100 k-points) to 2.8 min (32 atoms, 70 k-points) on 16 vCPUs (AMD EPYC), summing to 6.6 min.", "r²SCAN single point, 3 runs (8 atoms, spin-polarised): from 2.3 min (1,500 k-points) to 5.8 min (1,680 k-points) on 4 vCPUs (AMD EPYC), summing to 12 min.", "Together these used 5.0 vCPU-hours.", "These runs were for 4 cuts of its faces together."]}}